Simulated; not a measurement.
{"series": "Cu*, on the clean faces of conductors", "what_changes": "the face", "about": "These values are gathered from the members' own records, and the series may have further members that aren't given here. A pair of members is compared in the methods that have both. The methods disagree on it if two put it in opposite orders, each by more than any stated margin, and it's otherwise too close to tell if one is within that margin. Signs are counted likewise. A percentage is null where the mean size is within the margin. Agreement between methods doesn't show that they're right.", "quantities": [{"quantity": "the energy of Cu(solid) → Cu*, in eV", "methods_and_checks": ["Plane-wave PAW DFT. rev-vdW-DF2 made the structures and vibrations, from starts that learned potentials proposed, and r²SCAN+rVV10, optB88-vdW and RPBE are single points on those structures. optB88-vdW is close kin to rev-vdW-DF2, so their agreement shows little, and RPBE has no dispersion, so it binds large fragments too weakly. A star marks what is adsorbed. Each fragment is alone in its cell on a clean face, where a film that grows is crowded and rough. Energies are electronic, with no zero-point energy unless they say so. Against 9 binding energies of H, O and small molecules on Ru, Rh and Ir, derived from measurements, the mean absolute error was 0.33 eV (29% of the mean size) in rev-vdW-DF2, 0.49 (43%) in r²SCAN+rVV10, 0.33 (29%) in optB88-vdW and 0.29 (25%) in RPBE. In rev-vdW-DF2, all of them were too strong. RPBE's error is mostly that of NH₃ and two alkanes, which it binds too weakly or not at all. In rev-vdW-DF2, 7 differences between them of over 0.2 eV (0.61 on average) were 25% off, and 100% had the right sign. So rev-vdW-DF2 missed our pass mark (0.2 eV and 25%, with differences under 50% off and 85% right in sign). Trends between faces are barely tested. No measured case had a halogen, a precursor or a large ligand, or was on Mo or a compound."], "members": [{"member": "Cu(111)", "rev-vdW-DF2": 0.81, "r²SCAN+rVV10": 0.97, "optB88-vdW": 0.76, "RPBE": 0.7}, {"member": "η₂-CuAl(001)", "rev-vdW-DF2": 0.56, "r²SCAN+rVV10": 0.84, "optB88-vdW": 0.5, "RPBE": 0.47}, {"member": "θ-CuAl₂(001)", "note": "It moves distant atoms of the slab by up to 0.63 Å, so its energy may include a change of the face itself.", "rev-vdW-DF2": 0.4, "r²SCAN+rVV10": 0.4, "optB88-vdW": 0.36, "RPBE": 0.32}, {"member": "θ-CuAl₂(101)", "rev-vdW-DF2": 0.0, "r²SCAN+rVV10": -0.02, "optB88-vdW": 0.02, "RPBE": -0.13}], "agreement": {"margin": 0.05, "all methods but RPBE": {"on_each_member's_sign": {"agree": 3, "disagree": 0, "too_close_to_tell": 1}, "on_each_pair's_order": {"agree": 6, "disagree": 0}}, "all methods": {"on_each_member's_sign": {"agree": 3, "disagree": 0, "too_close_to_tell": 1}, "on_each_pair's_order": {"agree": 6, "disagree": 0}}, "r²SCAN+rVV10 against rev-vdW-DF2": {"on_each_member's_sign": {"agree": 3, "disagree": 0, "too_close_to_tell": 1}, "on_each_pair's_order": {"agree": 6, "disagree": 0}, "mean_difference": 0.105, "mean_absolute_difference_as_percent_of_the_mean_size": 26.0, "mean_absolute_difference_in_changes_between_members_as_percent_of_their_mean_size": 40.9}, "optB88-vdW against rev-vdW-DF2": {"on_each_member's_sign": {"agree": 3, "disagree": 0, "too_close_to_tell": 1}, "on_each_pair's_order": {"agree": 6, "disagree": 0}, "mean_difference": -0.0325, "mean_absolute_difference_as_percent_of_the_mean_size": 9.6, "mean_absolute_difference_in_changes_between_members_as_percent_of_their_mean_size": 9.7}, "RPBE against rev-vdW-DF2": {"on_each_member's_sign": {"agree": 3, "disagree": 0, "too_close_to_tell": 1}, "on_each_pair's_order": {"agree": 6, "disagree": 0}, "mean_difference": -0.103, "mean_absolute_difference_as_percent_of_the_mean_size": 23.2, "mean_absolute_difference_in_changes_between_members_as_percent_of_their_mean_size": 6.6}}}]}